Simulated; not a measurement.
{"material": "Pd₂Ga on GaN(0001)", "family": "contacts to nitride semiconductors", "design": {"semiconductor": "GaN", "face": "(0001)", "contact": "Pd2Ga"}, "name": "Pd₂Ga on GaN(0001)", "semiconductor": "GaN", "semiconductor_face": "(0001)", "contact": "Pd2Ga", "contact_structure": "relaxed from COD 8102983", "contact_space_group": "Pnma", "spin": "none, so any magnetic order is left out", "terminating_element": null, "segregated_element": null, "method": "Periodic cells of alternating semiconductor and contact, each with two interfaces and its own orientation of the contact, which takes the strain. The learned potential PET-MAD chose each cell's endings and arrangement. Our DFT code then relaxed all but the semiconductor's middle in r²SCAN (PAW, 480 eV). A barrier joins r²SCAN's Fermi level to the bulk's HSE06 band edges through the electrostatic potential in that middle, with spin–orbit coupling in the valence edge. It is the named face's, and the interface energy is the mean of that face's and the opposite one's. The interface energy is against the bulk semiconductor and the strained contact, whose strain energy is the learned potential's, at the chemical potentials given, which are in the middle of any range that is left free, and against the pure element for any added atoms. That with no reservoir has each cell at the potentials that favour it least, of those that the two crystals allow. A relaxation has settled once its forces are under 0.12 eV/Å and the next step promises under 0.03 eV, or once they are under 0.35 eV/Å and two steps have gained under 0.03 eV.", "check_against_measurements": {"summary": "This method failed its comparison with measurements on such contacts. Against published electron barriers of 13 contacts on GaN and AlN, it was 1.16 eV off (root mean square), though studies of n-type and p-type layers differ by more than that among themselves. Within one study, the difference between two contacts was 1.00 eV off, which is worse than the 0.42 eV of predicting none. AlGaN₂, BN, most compounds and interface energies are unchecked. That comparison came before the search was made to favour stoichiometric faces, and a rerun of most of its cases was still worse than predicting none. The calculated gaps of GaN and AlN are 3.15 and 5.61 eV, against a measured 3.43 (Liu et al., MRS Proceedings) and 6.02 (Physical Review B 82, 075208, 2010). So these values are this method's, and aren't known to be a real contact's.", "properties": {}}, "notes": ["on this polar face the barrier is rough, as the potential's slope in the semiconductor's middle is followed in a straight line to the face", "every interface is clean and at 0 K; the search lets the outer 3 to 4 Å of each crystal mix, which for a reactive metal can take up most or all of the contact, as that may be only 11 Å thick", "the search is short and can miss the lowest arrangement, and the barriers have no image lowering or band bending", "the k-mesh is shifted to leave out the zone's centre, so states at a band's very edge aren't sampled; a negative barrier means that the Fermi level lies in the band, and its size is rough", "VASP supplied the band edges' small steps from the k-mesh to the true extrema, and the spin–orbit shift", "in choosing the cells, any more or less N than a stoichiometric face has was priced at whichever end of the semiconductor's range of chemical potentials favours it least", "the search could add or remove outer atoms, so the element that meets the contact needn't be the one that usually ends this face"], "electron_barrier_eV": 0.99, "hole_barrier_eV": 2.16, "hse06_band_gap_eV": 3.15, "interface_energy_J_per_m2": 1.66, "interface_energy_with_no_reservoir_J_per_m2": 1.85, "values_are": "means over the cells", "cells_without_a_result": 0, "barrier_standard_error_eV": 0.19, "barrier_standard_error_is": "from the 0.27 eV by which such a contact's cells usually scatter", "chemical_potentials_against_the_elements_eV": {"Ga": -0.65, "N": -0.65, "Pd": -0.65}, "cells": [{"contact_face": "(001)", "contact_strains_percent": [4.9, -0.4], "area_angstrom2": 70.4, "formula": "Ga102N72Pd57", "electron_barrier_eV": 0.99, "hole_barrier_eV": 2.16, "interface_energy_J_per_m2": 1.75, "rough_electron_barrier_at_the_opposite_face_eV": 2.03, "k_mesh": [6, 2, 1], "largest_force_eV_per_angstrom": 0.09, "relaxation_settled": true, "thickest_mixed_layer_angstrom": 0.0, "contact_atoms": 87, "contact_atoms_over_3.6_angstrom_from_the_semiconductors": 66, "structure_from_the_learned_potential": {"lattice_angstrom": [[0.0, 5.523, 0.0], [-12.754, 0.0, 0.0], [-4.899, 0.906, 42.467]], "species": ["Pd", "Pd", "Pd", "Pd", "Pd", "Pd", "Ga", "Ga", "Ga", "Pd", "Pd", "Pd", "Pd", "Pd", "Pd", "Ga", "Ga", "Ga", "N", "N", "N", "N", "N", "N", "N", "N", "Ga", "Ga", "Ga", "Ga", "Ga", "Ga", "Ga", "Ga", "N", "N", "N", "N", "N", "N", "N", "N", "Ga", "Ga", "Ga", "Ga", "Ga", "Ga", "Ga", "Ga", "N", "N", "N", "N", "N", "N", "N", "N", "Ga", "Ga", "Ga", "Ga", "Ga", "Ga", "Ga", "Ga", "N", "N", "N", "N", "N", "N", "N", "N", "Ga", "Ga", "Ga", "Ga", "Ga", "Ga", "Ga", "Ga", "N", "N", "N", "N", "N", "N", "N", "N", "Ga", "Ga", "Ga", "Ga", "Ga", "Ga", "Ga", "Ga", "N", "N", "N", "N", "N", "N", "N", "N", "Ga", "Ga", "Ga", "Ga", "Ga", "Ga", "Ga", "Ga", "N", "N", "N", "N", "N", "N", "N", "N", "Ga", "Ga", "Ga", "Ga", "Ga", "Ga", "Ga", "Ga", "N", "N", "N", "N", "N", "N", "N", "N", "Ga", "Ga", "Ga", "Ga", "Ga", "Ga", "Ga", "Ga", "N", "N", "N", "N", "N", "N", "N", "N", "Ga", "Ga", "Ga", "Ga", "Ga", "Ga", "Ga", "Ga", "Pd", "Pd", "Pd", "Ga", "Ga", "Ga", "Pd", "Pd", "Pd", "Pd", "Pd", "Pd", "Ga", "Ga", "Ga", "Pd", "Pd", "Pd", "Pd", "Pd", "Pd", "Ga", "Ga", "Ga", "Pd", "Pd", "Pd", "Pd", "Pd", "Pd", "Ga", "Ga", "Ga", "Pd", "Pd", "Pd", "Pd", "Pd", "Pd", "Ga", "Ga", "Ga", "Pd", "Pd", "Pd", "Pd", "Pd", "Pd", "Ga", "Ga", "Ga", "Pd", "Pd", "Pd", "Pd", "Pd", "Pd", "Ga", "Ga", "Ga", "Pd", "Pd", "Pd", "Pd", "Pd", "Pd", "Ga", "Ga", "Ga"], "cartesian_positions_angstrom": [[-12.177, 2.026, -15.357], [-3.744, 2.026, -15.356], [-7.961, 2.043, -15.344], [-12.248, 4.763, -14.763], [-3.678, 4.763, -14.763], [-7.96, 4.829, -14.657], [-10.046, 3.499, -13.913], [-5.877, 3.498, -13.915], [-1.587, 3.544, -13.825], [-1.585, 1.036, -13.829], [-5.816, 0.844, -13.628], [-10.106, 0.84, -13.626], [-7.964, 2.724, -12.723], [-12.049, 2.794, -12.682], [-3.878, 2.795, -12.676], [-3.553, 0.235, -12.516], [-12.373, 0.234, -12.515], [-7.966, 0.125, -12.216], [-9.434, 5.515, -10.733], [-6.502, 5.515, -10.731], [-12.703, 0.015, -10.66], [-3.232, 0.015, -10.66], [-11.176, 2.752, -10.66], [-4.759, 2.751, -10.659], [-1.593, 2.764, -10.698], [-7.967, 2.751, -10.595], [-1.59, 4.575, -10.123], [-9.578, 1.826, -10.098], [-4.866, 4.584, -10.111], [-11.068, 4.584, -10.11], [-6.356, 1.825, -10.096], [-0.026, 1.884, -10.026], [-3.156, 1.883, -10.023], [-7.967, 4.524, -9.882], [-4.801, 4.61, -8.129], [-11.137, 4.61, -8.129], [-1.592, 4.615, -8.134], [-9.569, 1.833, -8.104], [-6.369, 1.832, -8.103], [-12.754, 1.847, -8.072], [-3.184, 1.847, -8.07], [-7.969, 4.588, -7.984], [-1.592, 2.779, -7.466], [-11.152, 2.769, -7.477], [-12.748, 5.521, -7.49], [-4.786, 2.769, -7.477], [-3.19, 5.521, -7.489], [-7.969, 2.722, -7.445], [-6.36, 0.01, -7.439], [-9.578, 0.011, -7.439], [-9.57, 0.001, -5.49], [-11.156, 2.765, -5.512], [-6.369, 0.001, -5.489], [-7.97, 2.751, -5.491], [-3.187, -0.002, -5.521], [-4.784, 2.765, -5.512], [0.001, -0.002, -5.522], [-1.593, 2.766, -5.506], [-11.165, 4.601, -4.87], [0.002, 1.841, -4.882], [-7.97, 4.6, -4.874], [-9.569, 1.842, -4.865], [-4.774, 4.601, -4.87], [-6.37, 1.843, -4.865], [-1.593, 4.605, -4.876], [-3.187, 1.841, -4.881], [-11.16, 4.602, -2.917], [0.0, 1.841, -2.917], [-7.971, 4.602, -2.917], [-9.565, 1.841, -2.917], [-4.783, 4.602, -2.917], [-6.377, 1.841, -2.917], [-1.594, 4.602, -2.917], [-3.188, 1.841, -2.917], [-9.565, 0.0, -2.277], [-11.16, 2.761, -2.277], [-6.377, 0.0, -2.277], [-7.971, 2.761, -2.277], [-3.188, 0.0, -2.277], [-4.783, 2.761, -2.277], [0.0, 0.0, -2.277], [-1.594, 2.761, -2.277], [-9.565, 0.0, -0.32], [-11.16, 2.761, -0.32], [-6.377, 0.0, -0.32], [-7.971, 2.761, -0.32], [-3.188, 0.0, -0.32], [-4.783, 2.761, -0.32], [0.0, 0.0, -0.32], [-1.594, 2.761, -0.32], [-11.16, 4.602, 0.32], [0.0, 1.841, 0.32], [-7.971, 4.602, 0.32], [-9.565, 1.841, 0.32], [-4.783, 4.602, 0.32], [-6.377, 1.841, 0.32], [-1.594, 4.602, 0.32], [-3.188, 1.841, 0.32], [-11.16, 4.602, 2.277], [0.0, 1.841, 2.277], [-7.971, 4.602, 2.277], [-9.565, 1.841, 2.277], [-4.783, 4.602, 2.277], [-6.377, 1.841, 2.277], [-1.594, 4.602, 2.277], [-3.188, 1.841, 2.277], [-9.565, 0.0, 2.917], [-11.16, 2.761, 2.917], [-6.377, 0.0, 2.917], [-7.971, 2.761, 2.917], [-3.188, 0.0, 2.917], [-4.783, 2.761, 2.917], [0.0, 0.0, 2.917], [-1.594, 2.761, 2.917], [-9.56, 0.002, 4.878], [-11.157, 2.757, 4.871], [-6.378, 0.002, 4.884], [-7.97, 2.76, 4.876], [-3.196, 0.002, 4.879], [-4.786, 2.76, 4.876], [-0.002, 0.0, 4.878], [-1.6, 2.757, 4.871], [-11.154, 4.598, 5.488], [-0.002, 1.85, 5.493], [-7.969, 4.596, 5.512], [-9.561, 1.844, 5.506], [-4.786, 4.596, 5.514], [-6.378, 1.845, 5.514], [-1.603, 4.597, 5.49], [-3.195, 1.844, 5.507], [-6.38, 1.849, 7.481], [-3.193, 1.847, 7.473], [-9.568, 1.848, 7.472], [-1.603, 4.591, 7.45], [-11.157, 4.592, 7.448], [-0.004, 1.858, 7.457], [-7.977, 4.59, 7.481], [-4.783, 4.59, 7.483], [-0.003, 0.004, 8.004], [-9.573, 0.007, 8.066], [-6.38, 0.008, 8.075], [-3.187, 0.008, 8.071], [-11.159, 2.76, 8.103], [-1.603, 2.758, 8.106], [-7.975, 2.748, 8.137], [-4.785, 2.746, 8.14], [-0.004, 0.011, 9.948], [-6.384, 0.01, 10.028], [-3.171, 0.008, 10.032], [-9.598, 0.009, 10.029], [-1.596, 2.764, 10.095], [-11.17, 2.769, 10.095], [-4.777, 2.737, 10.126], [-7.99, 2.74, 10.124], [-4.788, 4.596, 10.6], [-7.977, 4.598, 10.606], [-1.575, 4.623, 10.64], [-11.192, 4.629, 10.646], [-0.006, 1.834, 10.71], [-9.594, 1.832, 10.841], [-3.175, 1.825, 10.862], [-6.382, 1.816, 10.882], [-0.075, 0.143, 12.606], [-8.639, 0.243, 12.717], [-4.332, 0.274, 12.733], [-6.474, 4.451, 13.255], [-2.231, 4.424, 13.308], [-10.717, 4.391, 13.332], [-2.222, 1.878, 13.416], [-6.479, 1.888, 13.442], [-10.721, 1.867, 13.424], [-4.357, 3.649, 14.523], [-8.589, 3.645, 14.542], [-0.106, 3.627, 14.561], [-0.1, 1.148, 14.894], [-8.587, 1.208, 14.992], [-4.352, 1.227, 15.013], [-6.467, 5.323, 15.673], [-2.236, 5.33, 15.67], [-10.717, 5.333, 15.671], [-10.723, 2.553, 16.261], [-2.233, 2.551, 16.259], [-6.474, 2.549, 16.265], [-8.603, 3.893, 17.068], [-0.1, 3.896, 17.072], [-4.35, 3.893, 17.06], [-8.602, 0.917, 17.436], [-0.101, 0.928, 17.381], [-4.352, 0.914, 17.449], [-10.732, 4.599, 18.398], [-2.225, 4.596, 18.398], [-6.478, 4.588, 18.408], [-10.738, 1.655, 18.677], [-2.214, 1.655, 18.68], [-6.479, 1.655, 18.683], [-8.61, 2.967, 19.481], [-0.101, 2.971, 19.476], [-4.348, 2.967, 19.48], [-8.606, 0.192, 20.131], [-0.102, 0.205, 20.115], [-4.35, 0.19, 20.138], [-10.734, 4.404, 20.908], [-2.222, 4.404, 20.908], [-6.478, 4.398, 20.919], [-10.732, 1.846, 21.188], [-2.224, 1.846, 21.19], [-6.478, 1.838, 21.18], [-8.612, 3.695, 22.231], [-0.102, 3.692, 22.222], [-4.347, 3.694, 22.232], [-8.605, 1.133, 22.491], [-0.099, 1.133, 22.503], [-4.348, 1.134, 22.493], [-10.738, 5.332, 23.293], [-2.219, 5.331, 23.294], [-6.478, 5.335, 23.303], [-10.741, 2.569, 23.935], [-2.219, 2.569, 23.936], [-6.48, 2.576, 23.886], [-8.615, 3.89, 24.738], [-0.103, 3.896, 24.729], [-4.345, 3.891, 24.738], [-8.629, 0.934, 24.992], [-0.104, 0.936, 25.021], [-4.332, 0.934, 24.992], [-10.744, 4.598, 26.034], [-2.219, 4.599, 26.036], [-6.482, 4.53, 26.036], [-10.745, 1.627, 26.341], [-2.216, 1.627, 26.342], [-6.48, 1.581, 26.205]]}, "structure_relaxed_in_r2scan": {"lattice_angstrom": [[0.0, 5.523, 0.0], [-12.754, 0.0, 0.0], [-4.892, 0.922, 42.451]], "species": ["Pd", "Pd", "Pd", "Pd", "Pd", "Pd", "Ga", "Ga", "Ga", "Pd", "Pd", "Pd", "Pd", "Pd", "Pd", "Ga", "Ga", "Ga", "N", "N", "N", "N", "N", "N", "N", "N", "Ga", "Ga", "Ga", "Ga", "Ga", "Ga", "Ga", "Ga", "N", "N", "N", "N", "N", "N", "N", "N", "Ga", "Ga", "Ga", "Ga", "Ga", "Ga", "Ga", "Ga", "N", "N", "N", "N", "N", "N", "N", "N", "Ga", "Ga", "Ga", "Ga", "Ga", "Ga", "Ga", "Ga", "N", "N", "N", "N", "N", "N", "N", "N", "Ga", "Ga", "Ga", "Ga", "Ga", "Ga", "Ga", "Ga", "N", "N", "N", "N", "N", "N", "N", "N", "Ga", "Ga", "Ga", "Ga", "Ga", "Ga", "Ga", "Ga", "N", "N", "N", "N", "N", "N", "N", "N", "Ga", "Ga", "Ga", "Ga", "Ga", "Ga", "Ga", "Ga", "N", "N", "N", "N", "N", "N", "N", "N", "Ga", "Ga", "Ga", "Ga", "Ga", "Ga", "Ga", "Ga", "N", "N", "N", "N", "N", "N", "N", "N", "Ga", "Ga", "Ga", "Ga", "Ga", "Ga", "Ga", "Ga", "N", "N", "N", "N", "N", "N", "N", "N", "Ga", "Ga", "Ga", "Ga", "Ga", "Ga", "Ga", "Ga", "Pd", "Pd", "Pd", "Ga", "Ga", "Ga", "Pd", "Pd", "Pd", "Pd", "Pd", "Pd", "Ga", "Ga", "Ga", "Pd", "Pd", "Pd", "Pd", "Pd", "Pd", "Ga", "Ga", "Ga", "Pd", "Pd", "Pd", "Pd", "Pd", "Pd", "Ga", "Ga", "Ga", "Pd", "Pd", "Pd", "Pd", "Pd", "Pd", "Ga", "Ga", "Ga", "Pd", "Pd", "Pd", "Pd", "Pd", "Pd", "Ga", "Ga", "Ga", "Pd", "Pd", "Pd", "Pd", "Pd", "Pd", "Ga", "Ga", "Ga", "Pd", "Pd", "Pd", "Pd", "Pd", "Pd", "Ga", "Ga", "Ga"], "cartesian_positions_angstrom": [[-12.18, 1.998, -15.366], [-3.75, 1.999, -15.366], [-7.964, 2.004, -15.347], [-12.256, 4.75, -14.745], [-3.673, 4.75, -14.744], [-7.963, 4.797, -14.636], [-10.062, 3.469, -13.913], [-5.864, 3.468, -13.913], [-1.588, 3.534, -13.852], [-1.588, 1.025, -13.829], [-5.821, 0.834, -13.657], [-10.108, 0.832, -13.657], [-7.965, 2.721, -12.718], [-12.081, 2.789, -12.666], [-3.845, 2.791, -12.663], [-3.574, 0.24, -12.518], [-12.358, 0.238, -12.518], [-7.966, 0.139, -12.224], [-9.431, 5.524, -10.726], [-6.508, 5.524, -10.726], [-12.701, 0.016, -10.666], [-3.238, 0.016, -10.666], [-11.176, 2.762, -10.664], [-4.763, 2.762, -10.664], [-1.594, 2.766, -10.696], [-7.97, 2.769, -10.594], [-1.593, 4.581, -10.127], [-9.577, 1.836, -10.095], [-4.874, 4.59, -10.107], [-11.065, 4.59, -10.107], [-6.362, 1.837, -10.094], [-0.02, 1.883, -10.031], [-3.167, 1.883, -10.029], [-7.97, 4.532, -9.88], [-4.801, 4.614, -8.125], [-11.139, 4.614, -8.125], [-1.593, 4.615, -8.138], [-9.57, 1.837, -8.1], [-6.37, 1.836, -8.1], [-12.756, 1.849, -8.075], [-3.185, 1.849, -8.073], [-7.97, 4.593, -7.981], [-1.593, 2.778, -7.468], [-11.153, 2.77, -7.478], [-12.75, 5.523, -7.491], [-4.788, 2.77, -7.478], [-3.19, 5.523, -7.49], [-7.97, 2.727, -7.444], [-6.362, 0.013, -7.438], [-9.579, 0.013, -7.438], [-9.571, 0.003, -5.487], [-11.158, 2.766, -5.511], [-6.37, 0.003, -5.487], [-7.971, 2.751, -5.489], [-3.188, -0.002, -5.519], [-4.783, 2.766, -5.51], [0.001, -0.002, -5.52], [-1.594, 2.768, -5.505], [-11.166, 4.603, -4.874], [0.001, 1.842, -4.886], [-7.971, 4.601, -4.878], [-9.57, 1.844, -4.87], [-4.776, 4.603, -4.874], [-6.371, 1.844, -4.87], [-1.594, 4.607, -4.88], [-3.188, 1.842, -4.886], [-11.16, 4.602, -2.917], [0.0, 1.841, -2.917], [-7.971, 4.602, -2.917], [-9.565, 1.841, -2.917], [-4.783, 4.602, -2.917], [-6.377, 1.841, -2.917], [-1.594, 4.602, -2.917], [-3.188, 1.841, -2.917], [-9.565, 0.0, -2.277], [-11.16, 2.761, -2.277], [-6.377, 0.0, -2.277], [-7.971, 2.761, -2.277], [-3.188, 0.0, -2.277], [-4.783, 2.761, -2.277], [0.0, 0.0, -2.277], [-1.594, 2.761, -2.277], [-9.565, 0.0, -0.32], [-11.16, 2.761, -0.32], [-6.377, 0.0, -0.32], [-7.971, 2.761, -0.32], [-3.188, 0.0, -0.32], [-4.783, 2.761, -0.32], [0.0, 0.0, -0.32], [-1.594, 2.761, -0.32], [-11.16, 4.602, 0.32], [0.0, 1.841, 0.32], [-7.971, 4.602, 0.32], [-9.565, 1.841, 0.32], [-4.783, 4.602, 0.32], [-6.377, 1.841, 0.32], [-1.594, 4.602, 0.32], [-3.188, 1.841, 0.32], [-11.16, 4.602, 2.277], [0.0, 1.841, 2.277], [-7.971, 4.602, 2.277], [-9.565, 1.841, 2.277], [-4.783, 4.602, 2.277], [-6.377, 1.841, 2.277], [-1.594, 4.602, 2.277], [-3.188, 1.841, 2.277], [-9.565, 0.0, 2.917], [-11.16, 2.761, 2.917], [-6.377, 0.0, 2.917], [-7.971, 2.761, 2.917], [-3.188, 0.0, 2.917], [-4.783, 2.761, 2.917], [0.0, 0.0, 2.917], [-1.594, 2.761, 2.917], [-9.563, 0.001, 4.878], [-11.158, 2.758, 4.872], [-6.378, -0.001, 4.883], [-7.971, 2.759, 4.874], [-3.193, 0.0, 4.878], [-4.785, 2.759, 4.874], [-0.002, 0.0, 4.878], [-1.598, 2.758, 4.871], [-11.156, 4.598, 5.499], [-0.002, 1.848, 5.503], [-7.972, 4.595, 5.514], [-9.563, 1.844, 5.512], [-4.785, 4.595, 5.515], [-6.378, 1.845, 5.516], [-1.601, 4.598, 5.5], [-3.194, 1.844, 5.512], [-6.38, 1.848, 7.475], [-3.192, 1.847, 7.47], [-9.567, 1.847, 7.471], [-1.602, 4.593, 7.455], [-11.157, 4.594, 7.454], [-0.003, 1.855, 7.46], [-7.977, 4.587, 7.475], [-4.783, 4.587, 7.475], [-0.003, 0.004, 8.035], [-9.57, 0.007, 8.084], [-6.38, 0.004, 8.078], [-3.19, 0.007, 8.084], [-11.159, 2.759, 8.122], [-1.602, 2.756, 8.124], [-7.974, 2.743, 8.15], [-4.785, 2.742, 8.15], [-0.002, 0.011, 9.976], [-6.382, -0.007, 10.018], [-3.175, 0.003, 10.036], [-9.59, 0.005, 10.038], [-1.594, 2.761, 10.097], [-11.17, 2.768, 10.095], [-4.779, 2.722, 10.125], [-7.985, 2.725, 10.126], [-4.789, 4.578, 10.613], [-7.972, 4.582, 10.617], [-1.582, 4.619, 10.67], [-11.184, 4.625, 10.682], [-0.002, 1.841, 10.748], [-9.6, 1.831, 10.869], [-3.167, 1.82, 10.882], [-6.38, 1.788, 10.894], [-0.089, 0.157, 12.622], [-8.6, 0.251, 12.7], [-4.351, 0.285, 12.708], [-6.47, 4.46, 13.282], [-2.237, 4.42, 13.322], [-10.714, 4.395, 13.34], [-2.226, 1.862, 13.387], [-6.479, 1.888, 13.433], [-10.714, 1.852, 13.371], [-4.358, 3.66, 14.513], [-8.585, 3.659, 14.532], [-0.103, 3.642, 14.562], [-0.093, 1.177, 14.89], [-8.62, 1.223, 14.976], [-4.333, 1.236, 14.994], [-6.473, 5.321, 15.663], [-2.215, 5.318, 15.667], [-10.737, 5.317, 15.67], [-10.716, 2.553, 16.245], [-2.239, 2.553, 16.249], [-6.473, 2.553, 16.258], [-8.608, 3.916, 17.063], [-0.099, 3.928, 17.07], [-4.346, 3.916, 17.054], [-8.594, 0.919, 17.402], [-0.101, 0.956, 17.363], [-4.357, 0.913, 17.413], [-10.73, 4.59, 18.416], [-2.224, 4.586, 18.415], [-6.477, 4.567, 18.414], [-10.729, 1.624, 18.651], [-2.224, 1.622, 18.656], [-6.477, 1.616, 18.671], [-8.605, 2.954, 19.457], [-0.1, 2.959, 19.451], [-4.35, 2.954, 19.455], [-8.598, 0.178, 20.13], [-0.102, 0.189, 20.114], [-4.356, 0.176, 20.134], [-10.724, 4.386, 20.924], [-2.232, 4.385, 20.924], [-6.478, 4.379, 20.929], [-10.729, 1.848, 21.158], [-2.227, 1.847, 21.16], [-6.478, 1.835, 21.16], [-8.603, 3.705, 22.241], [-0.102, 3.711, 22.221], [-4.354, 3.703, 22.243], [-8.608, 1.162, 22.452], [-0.101, 1.166, 22.454], [-4.348, 1.161, 22.454], [-10.738, 5.362, 23.278], [-2.219, 5.361, 23.279], [-6.478, 5.362, 23.297], [-10.743, 2.598, 23.931], [-2.215, 2.598, 23.933], [-6.48, 2.604, 23.894], [-8.623, 3.905, 24.74], [-0.102, 3.909, 24.726], [-4.335, 3.906, 24.74], [-8.628, 0.929, 24.96], [-0.102, 0.937, 24.97], [-4.329, 0.93, 24.96], [-10.754, 4.598, 26.039], [-2.204, 4.598, 26.04], [-6.48, 4.518, 26.033], [-10.746, 1.613, 26.291], [-2.212, 1.613, 26.292], [-6.479, 1.567, 26.171]]}}, {"contact_face": "(100)", "contact_strains_percent": [4.1, -6.3], "area_angstrom2": 61.6, "formula": "Ga84N63Pd36", "electron_barrier_eV": 0.99, "hole_barrier_eV": 2.16, "interface_energy_J_per_m2": 1.58, "rough_electron_barrier_at_the_opposite_face_eV": 1.39, "k_mesh": [4, 4, 1], "largest_force_eV_per_angstrom": 0.072, "relaxation_settled": true, "thickest_mixed_layer_angstrom": 0.0, "contact_atoms": 56, "contact_atoms_over_3.6_angstrom_from_the_semiconductors": 38, "structure_from_the_learned_potential": {"lattice_angstrom": [[-1.594, 8.284, 0.0], [-6.377, -5.523, 0.0], [-0.662, -5.411, 37.541]], "species": ["Ga", "Ga", "Pd", "Pd", "Pd", "Pd", "Pd", "Pd", "Pd", "Pd", "Pd", "Pd", "Ga", "Ga", "Ga", "Ga", "Ga", "N", "N", "N", "N", "N", "N", "N", "Ga", "Ga", "Ga", "Ga", "Ga", "Ga", "Ga", "N", "N", "N", "N", "N", "N", "N", "Ga", "Ga", "Ga", "Ga", "Ga", "Ga", "Ga", "N", "N", "N", "N", "N", "N", "N", "Ga", "Ga", "Ga", "Ga", "Ga", "Ga", "Ga", "N", "N", "N", "N", "N", "N", "N", "Ga", "Ga", "Ga", "Ga", "Ga", "Ga", "Ga", "N", "N", "N", "N", "N", "N", "N", "Ga", "Ga", "Ga", "Ga", "Ga", "Ga", "Ga", "N", "N", "N", "N", "N", "N", "N", "Ga", "Ga", "Ga", "Ga", "Ga", "Ga", "Ga", "N", "N", "N", "N", "N", "N", "N", "Ga", "Ga", "Ga", "Ga", "Ga", "Ga", "Ga", "N", "N", "N", "N", "N", "N", "N", "Ga", "Ga", "Ga", "Ga", "Ga", "Ga", "Ga", "N", "N", "N", "N", "N", "N", "N", "Ga", "Ga", "Ga", "Ga", "Ga", "Ga", "Ga", "Pd", "Pd", "Pd", "Ga", "Ga", "Pd", "Ga", "Ga", "Pd", "Pd", "Pd", "Pd", "Ga", "Ga", "Pd", "Pd", "Ga", "Ga", "Pd", "Pd", "Pd", "Pd", "Pd", "Pd", "Pd", "Pd", "Ga", "Ga", "Ga", "Ga", "Pd", "Pd", "Pd", "Pd", "Pd", "Pd", "Pd", "Pd", "Ga", "Ga"], "cartesian_positions_angstrom": [[-3.713, -0.947, -15.985], [-4.578, 3.208, -15.902], [-2.199, 3.55, -15.192], [-1.447, -0.471, -15.166], [-6.623, 2.514, -14.69], [-5.623, -1.234, -14.463], [-4.507, 5.379, -14.538], [-3.767, 1.252, -14.504], [-0.268, 1.838, -13.991], [-1.452, 5.758, -13.673], [-2.962, -0.569, -12.749], [-4.683, 3.146, -12.757], [-2.116, 2.756, -12.698], [-5.56, 0.521, -12.642], [-4.679, -2.826, -12.671], [-1.888, 8.07, -12.635], [-3.461, 5.438, -12.381], [-1.638, 2.775, -10.776], [-6.284, 0.054, -10.78], [-4.788, -2.77, -10.708], [-1.621, 8.258, -10.705], [-3.169, -0.023, -10.641], [-4.785, 2.782, -10.624], [-3.188, 5.513, -10.521], [-6.41, -3.683, -10.137], [-3.214, 1.823, -10.063], [-1.52, 4.617, -10.121], [-4.755, -0.924, -10.052], [-6.373, 1.866, -10.058], [-1.607, -0.904, -9.978], [-4.814, 4.576, -9.967], [-6.382, -3.68, -8.158], [-3.185, 1.838, -8.1], [-1.565, 4.6, -8.146], [-4.785, -0.924, -8.098], [-6.382, 1.844, -8.102], [-1.584, -0.917, -8.048], [-4.793, 4.606, -8.042], [-1.589, 2.762, -7.484], [-3.168, 5.513, -7.464], [-4.78, 2.752, -7.451], [-3.191, 0.001, -7.449], [-6.374, 0.004, -7.464], [-6.369, -5.507, -7.456], [-4.803, -2.758, -7.453], [-4.789, -2.761, -5.504], [-6.377, 0.002, -5.511], [-3.189, -0.001, -5.499], [-4.782, 2.757, -5.501], [0.004, 0.007, -5.506], [-1.591, 2.762, -5.525], [-3.181, 5.518, -5.509], [-6.379, -3.679, -4.865], [-1.591, 4.599, -4.869], [-4.783, -0.919, -4.867], [-6.376, 1.842, -4.868], [-1.591, -0.922, -4.873], [-3.184, 1.842, -4.87], [-4.781, 4.602, -4.874], [-6.377, -3.682, -2.917], [-1.594, 4.602, -2.917], [-4.783, -0.92, -2.917], [-6.377, 1.841, -2.917], [-1.594, -0.92, -2.917], [-3.188, 1.841, -2.917], [-4.783, 4.602, -2.917], [-4.783, -2.761, -2.277], [-6.377, 0.0, -2.277], [-3.188, 0.0, -2.277], [-4.783, 2.761, -2.277], [0.0, 0.0, -2.277], [-1.594, 2.761, -2.277], [-3.188, 5.522, -2.277], [-4.783, -2.761, -0.32], [-6.377, 0.0, -0.32], [-3.188, 0.0, -0.32], [-4.783, 2.761, -0.32], [0.0, 0.0, -0.32], [-1.594, 2.761, -0.32], [-3.188, 5.522, -0.32], [-6.377, -3.682, 0.32], [-1.594, 4.602, 0.32], [-4.783, -0.92, 0.32], [-6.377, 1.841, 0.32], [-1.594, -0.92, 0.32], [-3.188, 1.841, 0.32], [-4.783, 4.602, 0.32], [-6.377, -3.682, 2.277], [-1.594, 4.602, 2.277], [-4.783, -0.92, 2.277], [-6.377, 1.841, 2.277], [-1.594, -0.92, 2.277], [-3.188, 1.841, 2.277], [-4.783, 4.602, 2.277], [-4.783, -2.761, 2.917], [-6.377, 0.0, 2.917], [-3.188, 0.0, 2.917], [-4.783, 2.761, 2.917], [0.0, 0.0, 2.917], [-1.594, 2.761, 2.917], [-3.188, 5.522, 2.917], [-4.784, -2.764, 4.877], [-6.38, 0.002, 4.874], [-3.192, 0.001, 4.877], [-4.786, 2.758, 4.874], [0.003, -0.002, 4.875], [-1.596, 2.76, 4.879], [-3.188, 5.523, 4.878], [-6.378, -3.685, 5.504], [-1.592, 4.602, 5.505], [-4.789, -0.92, 5.499], [-6.377, 1.84, 5.513], [-1.593, -0.915, 5.499], [-3.192, 1.843, 5.505], [-4.781, 4.596, 5.499], [-6.376, -3.685, 7.469], [-4.799, -0.925, 7.462], [-6.378, 1.838, 7.481], [-4.774, 4.589, 7.462], [-1.595, -0.904, 7.461], [-1.594, 4.604, 7.47], [-3.196, 1.839, 7.471], [-3.19, 5.539, 8.058], [-4.771, -2.77, 8.063], [-3.207, -0.006, 8.067], [-1.597, 2.759, 8.083], [-7.965, 2.763, 8.111], [-4.788, 2.752, 8.116], [-6.382, 0.003, 8.117], [-4.737, -2.798, 10.024], [-1.6, 2.758, 10.044], [-3.189, 5.585, 10.019], [-3.255, -0.021, 10.036], [-6.366, -5.505, 10.083], [-6.4, -0.005, 10.094], [-4.783, 2.74, 10.096], [-4.733, 4.591, 10.692], [-1.651, 4.593, 10.687], [-1.614, -0.866, 10.685], [-3.171, 1.816, 10.71], [-6.362, -3.636, 10.7], [-4.828, -0.975, 10.715], [-6.384, 1.837, 10.836], [-2.454, 0.407, 12.834], [-3.243, 4.531, 12.856], [-5.606, -2.324, 12.936], [-6.434, -4.651, 13.19], [-7.194, -0.482, 13.178], [-6.431, 1.811, 13.381], [-3.234, -1.903, 13.338], [-4.048, 2.258, 13.374], [-1.665, 2.713, 14.329], [-2.576, 6.86, 14.361], [-5.492, 4.184, 14.526], [-4.716, -0.112, 14.496], [-2.402, 0.413, 15.548], [-3.214, 4.567, 15.657], [-6.382, -4.654, 15.732], [-7.214, -0.445, 15.696], [-6.343, 1.824, 16.175], [-5.576, -2.316, 15.836], [-3.942, 2.251, 16.11], [-3.18, -1.862, 16.196], [-1.394, 2.808, 17.21], [-2.24, 6.887, 17.254], [-5.844, 4.079, 17.444], [-5.074, -0.104, 17.437], [-3.304, 4.552, 18.304], [-2.51, 0.432, 18.141], [-0.918, 4.998, 18.522], [-0.131, 0.887, 18.477], [-4.142, 2.239, 18.74], [-3.338, -1.867, 18.766], [-6.517, 1.781, 19.11], [-5.709, -2.349, 19.164], [-1.974, 2.598, 20.008], [-2.809, 6.859, 20.049], [-5.302, 4.204, 20.268], [-4.395, 0.047, 20.277], [-7.082, -0.453, 21.046], [-6.255, -4.652, 20.968], [-3.089, 4.574, 21.128], [-2.264, 0.498, 21.413]]}, "structure_relaxed_in_r2scan": {"lattice_angstrom": [[-1.594, 8.284, 0.0], [-6.377, -5.523, 0.0], [-0.433, -5.348, 37.561]], "species": ["Ga", "Ga", "Pd", "Pd", "Pd", "Pd", "Pd", "Pd", "Pd", "Pd", "Pd", "Pd", "Ga", "Ga", "Ga", "Ga", "Ga", "N", "N", "N", "N", "N", "N", "N", "Ga", "Ga", "Ga", "Ga", "Ga", "Ga", "Ga", "N", "N", "N", "N", "N", "N", "N", "Ga", "Ga", "Ga", "Ga", "Ga", "Ga", "Ga", "N", "N", "N", "N", "N", "N", "N", "Ga", "Ga", "Ga", "Ga", "Ga", "Ga", "Ga", "N", "N", "N", "N", "N", "N", "N", "Ga", "Ga", "Ga", "Ga", "Ga", "Ga", "Ga", "N", "N", "N", "N", "N", "N", "N", "Ga", "Ga", "Ga", "Ga", "Ga", "Ga", "Ga", "N", "N", "N", "N", "N", "N", "N", "Ga", "Ga", "Ga", "Ga", "Ga", "Ga", "Ga", "N", "N", "N", "N", "N", "N", "N", "Ga", "Ga", "Ga", "Ga", "Ga", "Ga", "Ga", "N", "N", "N", "N", "N", "N", "N", "Ga", "Ga", "Ga", "Ga", "Ga", "Ga", "Ga", "N", "N", "N", "N", "N", "N", "N", "Ga", "Ga", "Ga", "Ga", "Ga", "Ga", "Ga", "Pd", "Pd", "Pd", "Ga", "Ga", "Pd", "Ga", "Ga", "Pd", "Pd", "Pd", "Pd", "Ga", "Ga", "Pd", "Pd", "Ga", "Ga", "Pd", "Pd", "Pd", "Pd", "Pd", "Pd", "Pd", "Pd", "Ga", "Ga", "Ga", "Ga", "Pd", "Pd", "Pd", "Pd", "Pd", "Pd", "Pd", "Pd", "Ga", "Ga"], "cartesian_positions_angstrom": [[-3.774, -0.974, -16.032], [-4.588, 3.195, -15.952], [-2.282, 3.602, -14.967], [-1.488, -0.504, -15.064], [-6.578, 2.62, -14.64], [-5.625, -1.226, -14.417], [-4.663, 5.358, -14.537], [-3.789, 1.204, -14.629], [-0.266, 1.849, -14.001], [-1.388, 5.883, -13.746], [-3.076, -0.559, -12.743], [-4.585, 3.06, -12.773], [-2.069, 2.686, -12.628], [-5.531, 0.534, -12.635], [-4.698, -2.782, -12.638], [-1.92, 8.112, -12.63], [-3.416, 5.445, -12.474], [-1.632, 2.766, -10.732], [-6.283, 0.058, -10.782], [-4.791, -2.775, -10.696], [-1.619, 8.261, -10.716], [-3.168, -0.024, -10.618], [-4.773, 2.782, -10.62], [-3.178, 5.513, -10.585], [-6.405, -3.689, -10.112], [-3.217, 1.818, -10.038], [-1.522, 4.624, -10.124], [-4.758, -0.921, -10.047], [-6.368, 1.87, -10.065], [-1.604, -0.916, -9.994], [-4.792, 4.58, -9.993], [-6.38, -3.685, -8.141], [-3.186, 1.837, -8.079], [-1.568, 4.602, -8.146], [-4.787, -0.926, -8.09], [-6.382, 1.846, -8.103], [-1.584, -0.924, -8.056], [-4.787, 4.609, -8.056], [-1.587, 2.764, -7.481], [-3.167, 5.512, -7.464], [-4.782, 2.756, -7.454], [-3.188, -0.005, -7.45], [-6.374, 0.004, -7.464], [-6.372, -5.514, -7.455], [-4.797, -2.762, -7.456], [-4.788, -2.762, -5.504], [-6.378, 0.002, -5.51], [-3.189, -0.003, -5.498], [-4.783, 2.759, -5.502], [0.003, 0.005, -5.504], [-1.59, 2.764, -5.52], [-3.181, 5.516, -5.508], [-6.379, -3.68, -4.867], [-1.59, 4.6, -4.869], [-4.785, -0.92, -4.869], [-6.377, 1.842, -4.868], [-1.591, -0.924, -4.873], [-3.185, 1.841, -4.873], [-4.782, 4.602, -4.874], [-6.377, -3.682, -2.917], [-1.594, 4.602, -2.917], [-4.783, -0.92, -2.917], [-6.377, 1.841, -2.917], [-1.594, -0.92, -2.917], [-3.188, 1.841, -2.917], [-4.783, 4.602, -2.917], [-4.783, -2.761, -2.277], [-6.377, 0.0, -2.277], [-3.188, 0.0, -2.277], [-4.783, 2.761, -2.277], [0.0, 0.0, -2.277], [-1.594, 2.761, -2.277], [-3.188, 5.522, -2.277], [-4.783, -2.761, -0.32], [-6.377, 0.0, -0.32], [-3.188, 0.0, -0.32], [-4.783, 2.761, -0.32], [0.0, 0.0, -0.32], [-1.594, 2.761, -0.32], [-3.188, 5.522, -0.32], [-6.377, -3.682, 0.32], [-1.594, 4.602, 0.32], [-4.783, -0.92, 0.32], [-6.377, 1.841, 0.32], [-1.594, -0.92, 0.32], [-3.188, 1.841, 0.32], [-4.783, 4.602, 0.32], [-6.377, -3.682, 2.277], [-1.594, 4.602, 2.277], [-4.783, -0.92, 2.277], [-6.377, 1.841, 2.277], [-1.594, -0.92, 2.277], [-3.188, 1.841, 2.277], [-4.783, 4.602, 2.277], [-4.783, -2.761, 2.917], [-6.377, 0.0, 2.917], [-3.188, 0.0, 2.917], [-4.783, 2.761, 2.917], [0.0, 0.0, 2.917], [-1.594, 2.761, 2.917], [-3.188, 5.522, 2.917], [-4.781, -2.765, 4.875], [-6.377, 0.001, 4.873], [-3.192, -0.001, 4.875], [-4.784, 2.755, 4.873], [0.004, -0.002, 4.873], [-1.594, 2.759, 4.877], [-3.186, 5.523, 4.877], [-6.376, -3.687, 5.506], [-1.589, 4.602, 5.507], [-4.789, -0.922, 5.503], [-6.377, 1.838, 5.517], [-1.592, -0.914, 5.5], [-3.191, 1.84, 5.508], [-4.779, 4.593, 5.499], [-6.373, -3.689, 7.464], [-4.797, -0.929, 7.46], [-6.376, 1.834, 7.481], [-4.769, 4.583, 7.454], [-1.593, -0.902, 7.456], [-1.587, 4.603, 7.466], [-3.192, 1.836, 7.469], [-3.186, 5.538, 8.056], [-4.766, -2.776, 8.071], [-3.208, -0.01, 8.081], [-1.592, 2.757, 8.088], [-7.963, 2.761, 8.121], [-4.784, 2.748, 8.123], [-6.377, -0.002, 8.132], [-4.727, -2.811, 10.016], [-1.593, 2.759, 10.042], [-3.183, 5.594, 9.999], [-3.266, -0.028, 10.038], [-6.366, -5.508, 10.09], [-6.392, -0.008, 10.106], [-4.775, 2.735, 10.099], [-4.716, 4.592, 10.685], [-1.656, 4.598, 10.696], [-1.622, -0.861, 10.698], [-3.161, 1.812, 10.72], [-6.354, -3.633, 10.713], [-4.831, -1.0, 10.759], [-6.379, 1.836, 10.854], [-2.458, 0.403, 12.828], [-3.273, 4.512, 12.822], [-5.626, -2.286, 12.946], [-6.437, -4.631, 13.171], [-7.234, -0.457, 13.178], [-6.436, 1.82, 13.398], [-3.249, -1.905, 13.324], [-4.054, 2.243, 13.387], [-1.69, 2.708, 14.337], [-2.6, 6.867, 14.326], [-5.463, 4.195, 14.514], [-4.704, -0.103, 14.523], [-2.395, 0.413, 15.61], [-3.216, 4.573, 15.654], [-6.368, -4.652, 15.681], [-7.22, -0.448, 15.668], [-6.343, 1.818, 16.169], [-5.574, -2.312, 15.857], [-3.942, 2.254, 16.131], [-3.179, -1.861, 16.206], [-1.355, 2.788, 17.205], [-2.215, 6.91, 17.243], [-5.893, 4.082, 17.411], [-5.121, -0.106, 17.445], [-3.316, 4.537, 18.228], [-2.526, 0.423, 18.182], [-0.952, 4.987, 18.592], [-0.149, 0.882, 18.54], [-4.154, 2.235, 18.737], [-3.349, -1.882, 18.744], [-6.54, 1.778, 19.147], [-5.719, -2.347, 19.206], [-1.997, 2.642, 20.028], [-2.834, 6.82, 20.07], [-5.286, 4.182, 20.177], [-4.414, 0.036, 20.254], [-7.068, -0.432, 21.099], [-6.241, -4.634, 21.032], [-3.141, 4.605, 21.208], [-2.274, 0.49, 21.35]]}}], "notes_on_the_results": {"notes": ["the search could add or remove atoms at the chemical potentials given, as if from a reservoir, and the interface energy includes what that gained; had the two crystals been their only source, with pure elements left over, the same cells would give 1.85 J/m², or less if those elements reacted in turn"]}, "run_times": ["structure search with the learned potential PET-MAD, 2 runs (183 to 231 atoms): 675 to 1,148 s each on 16 vCPUs (AMD EPYC, Intel Xeon).", "r²SCAN relaxation in our DFT code, 2 runs (183 to 231 atoms): 333 to 406 s each on 16 vCPUs (AMD EPYC).", "r²SCAN single point in our DFT code (231 atoms): 549 s on 60 vCPUs (AMD EPYC).", "r²SCAN single point in our DFT code (183 atoms): 275 s on 16 vCPUs (AMD EPYC)."]}